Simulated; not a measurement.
{"formula": "NiSi3P3", "space_group": "P2_1", "property": "surface energy and work function", "of": {"face": "(0 0 1)", "termination": "P, with SiP at 0.29 Å beneath it as cut"}, "method": {"name": "r²SCAN on a slab", "program": "dft", "known_error": "In our r²SCAN tests, work functions were 0.2 eV too low on average and up to 0.7 (37 faces of 16 crystals), and five elements' mean surface energies within 21% of measurement; compounds' are untested."}, "notes": ["The slab has no spin, so any moment that Ni would take up at the face is left out.", "The surface stress is rough: in our test on one face of a metal, it went from 0.8 to 1.9 N/m with the mesh and the thickness.", "The cut breaks 5.8 Ni–P (2.33 Å) and 5.8 Si–P (2.25 Å) bonds per nm², for the two new faces together.", "The slab is bare and stoichiometric. A learned potential (PET-OMat) chose its cut and starting positions, from which r²SCAN relaxed it. A reconstruction may have been missed, and no other thickness was tried."], "structure": {"cell": {"a": 5.89, "b": 5.874, "c": 12.852, "beta": 90.16}, "sites": [["Ni", "2a", 0.0014, 0, 0.3776], ["Ni", "2a", 0.4828, 0.0605, 0.8836], ["Si", "2a", 0.0628, 0.5094, 0.9298], ["Si", "2a", 0.0915, 0.3738, 0.4533], ["Si", "2a", 0.1679, 0.4855, 0.1818], ["Si", "2a", 0.3582, 0.9632, 0.4302], ["Si", "2a", 0.3743, 0.9665, 0.7196], ["Si", "2a", 0.4711, 0.9319, 0.1737], ["P", "2a", 0.027, 0.1157, 0.6763], ["P", "2a", 0.1183, 0.1229, 0.9257], ["P", "2a", 0.1298, 0.0991, 0.2149], ["P", "2a", 0.3565, 0.5814, 0.6795], ["P", "2a", 0.4052, 0.6737, 0.9503], ["P", "2a", 0.4396, 0.5706, 0.4279]], "relaxed_in": "r²SCAN", "starting_structure": "a guess, made by putting other elements into another crystal's structure, and relaxing or resizing it with learned potentials", "slab": {"atoms": 28, "thickness_A": 12.9, "surface_cell": {"a": 5.87, "b": 5.89, "gamma": 90.0}}}, "values": {"surface_energy_J_per_m2": 1.0, "work_function_eV": 5.02, "tensile_surface_stress_averaged_over_directions_N_per_m": 2.6, "outer_atoms_move_out_from_slab_middle_A": {"P": 0.06}}, "ground_state": {"method": "r²SCAN", "program": "dft", "energy_above_hull_meV_per_atom": 76, "magnetic_order": "none"}, "notes_on_the_results": {"notes": ["Another cut of this face gives 1.0 J/m².", "The remaining notes are on the crystal's structure and ground state.", "The ground state's Fermi level lies about 0.5 eV above a gap of about 1.0 eV, with 4 electrons between them for every 28 atoms."]}, "run_times": {"this_property": ["The learned potential PET-OMat, first guess at the structure, which DFT may not use (28 atoms): 6 s on 4 vCPUs (AMD EPYC).", "The learned potential PET-OMat, screening and relaxations of candidate slabs, 3 runs (at most 112 atoms): from 92 s (1 face) to 9.3 min (13 faces) on 16 vCPUs, summing to 14 min.", "r²SCAN relaxation in a fixed cell, 6 runs (cell with vacuum): from 34 s (28 atoms, 49 k-points, 7 steps) to 8.3 min (112 atoms, 14 k-points, 13 steps) on 16 vCPUs (AMD EPYC), summing to 15 min.", "r²SCAN single point, 11 runs: from 33 s (28 atoms, 100 k-points, cell with vacuum) to 4.8 min (112 atoms, 30 k-points, cell with vacuum) on 16 vCPUs (AMD EPYC), summing to 20 min.", "r²SCAN single point with band energies (56 atoms, 50 k-points, bands at 22 k-points, cell with vacuum): 1.7 min on 16 vCPUs (AMD EPYC).", "Together these used 14 vCPU-hours.", "These runs were for 6 cuts of its faces together."]}}